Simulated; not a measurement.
{"material": "amorphous Si₅₂Y₂₉K₁₃Ca₆ oxide", "family": "silicate glasses and oxynitrides", "design": {"base": "Si", "second": "K", "second_percent": 13, "third": "Ca", "third_percent": 6, "fourth": "Y", "fourth_percent": 29, "nitrogen": 0}, "nominal_atomic_percent": {"Ca": 2.31, "K": 5.0, "O": 61.54, "Si": 20.0, "Y": 11.15}, "method": "One cell of this glass, which learned potentials quenched from the melt and DFT then relaxed. One cell's values scatter about the glass's. Springs kept the hot anions from pairing. So fast a quench leaves more disorder than a real glass has, and the composition may really crystallise or unmix. VASP then calculated the cells in r²SCAN+rVV10 at one k-point, without spin. A learned potential proposes how the ions follow a strain or a field, and directions in which it slides are pinned. That can leave one cell's modulus a fifth too high. The moduli are Voigt's averages, an upper bound. Neighbours are counted within 1.32 times the cation's usual distance to its three nearest anions, and their means are over the cations. The mean bond length averages each kind of bond's median. The formation energy is from the elements' crystals and molecules, with no correction. The electrons' responses are plain r²SCAN's. The spectrum is of independent electrons on a finer mesh, with the empty bands raised by HSE06's shift. Tauc's line is fitted where α is 30,000 to 200,000 per cm, and no gap is given where it ends well below the cells' lowest transitions. The index is at 633 nm, from ε∞ in a finite field, with that spectrum's dispersion.", "check_against_measurements": {"summary": "Against measurements on dense films and bulk glasses of oxides and oxynitrides, this method's mean error, and its root-mean-square error in a change, were: density 1% low and 5% (45 cases); Young's modulus 18% low and 21% (29 cases); index 1% high and 3% (34 cases); dielectric constant κ 3% low and 37% (76 cases); Tauc gap 13% low and 23% (31 cases, and 1 with no value). Over amorphous materials of all sorts, they were 1% high and 2% for 50 bond lengths, and 1% high and 13% for 53 coordination numbers. No formation energy or thermal conductivity was compared.", "properties": {"density": {"bar": "met", "least_change_taken_as_resolved": "12%"}, "Young's modulus": {"bar": "missed, with an error in a change of 21% (23% among films), against a bar of 11% and 64% for predicting no change", "least_change_taken_as_resolved": "26%"}, "refractive index": {"bar": "missed, with an error in a change of 4.1% among films, against a bar of 3.5% and 19% for predicting no change", "least_change_taken_as_resolved": "7%"}, "dielectric constant κ": {"bar": "missed, with an error in a change of 37% (45% among films), against a bar of 15% and 90% for predicting no change", "least_change_taken_as_resolved": "45%"}, "Tauc gap": {"bar": "missed, with an error in a change of 23%, against a bar of 9% and 39% for predicting no change", "least_change_taken_as_resolved": "26%"}, "mean bond length": {"bar": "missed, with an error in a change of 2.7% among films, against a bar of 2% and 22% for predicting no change", "least_change_taken_as_resolved": "4%"}, "mean coordination number": {"bar": "missed, with an error in a change of 13% (15% among films), against a bar of 10% and 69% for predicting no change", "least_change_taken_as_resolved": "17%"}}}, "atoms_in_the_cell": {"Ca": 3, "K": 5, "O": 60, "Si": 19, "Y": 11}, "density_g_per_cm3": 3.333, "youngs_modulus_gpa": 62.867, "mean_coordination": 5.184, "mean_bond_length_angstrom": 2.147, "formation_energy_ev_per_atom": -3.227, "bulk_modulus_gpa": 60.885, "shear_modulus_gpa": 23.671, "failures": [], "structure_from_the_learned_potential": {"cubic_cell_side_angstrom": 11.229, "positions_angstrom": {"Ca": [[4.358, 8.338, 3.633], [9.927, 8.889, 9.003], [5.214, 0.606, 4.787]], "K": [[3.838, 3.995, 2.704], [9.942, 11.08, 6.029], [7.659, 7.135, 1.585], [1.353, 11.005, 3.382], [0.741, 2.404, 0.606]], "O": [[5.034, 10.249, 10.197], [1.136, 4.229, 4.376], [1.09, 5.182, 1.987], [7.082, 1.428, 0.963], [10.325, 9.604, 11.049], [2.993, 6.64, 0.695], [1.436, 8.426, 6.585], [5.033, 9.768, 7.25], [5.214, 1.983, 9.161], [9.418, 3.174, 2.468], [5.638, 4.176, 7.662], [10.113, 8.98, 2.156], [0.999, 8.276, 9.273], [9.385, 1.658, 10.592], [7.545, 4.802, 5.616], [0.529, 4.934, 10.59], [5.416, 1.955, 3.052], [10.011, 8.294, 6.817], [3.432, 2.627, 7.289], [1.479, 9.5, 1.143], [2.219, 7.266, 3.209], [9.858, 0.586, 2.246], [5.558, 6.701, 10.962], [5.064, 11.035, 1.572], [7.156, 7.643, 5.562], [8.49, 9.45, 4.171], [11.067, 9.021, 4.529], [4.029, 7.663, 5.834], [7.036, 9.502, 0.7], [8.621, 1.683, 7.906], [0.898, 2.327, 9.236], [8.157, 6.543, 8.276], [9.39, 6.978, 3.712], [10.031, 3.862, 5.375], [2.984, 0.963, 5.186], [5.898, 9.724, 4.387], [2.017, 6.146, 7.662], [3.304, 8.345, 8.417], [10.346, 5.174, 7.933], [3.576, 3.901, 9.969], [5.443, 7.036, 7.861], [4.042, 4.964, 5.02], [6.148, 3.834, 10.833], [1.858, 0.445, 7.554], [10.707, 0.181, 8.689], [4.399, 8.724, 0.942], [5.919, 1.699, 6.715], [0.053, 6.528, 5.376], [11.093, 1.87, 4.128], [8.485, 1.541, 4.437], [4.476, 2.107, 0.566], [9.676, 5.345, 1.113], [5.113, 6.647, 2.382], [8.306, 10.825, 9.478], [0.391, 7.26, 0.877], [1.056, 2.563, 6.404], [7.518, 10.262, 6.483], [9.93, 6.746, 10.159], [8.432, 4.588, 9.861], [1.758, 0.021, 10.141]], "Si": [[9.31, 5.664, 9.032], [5.024, 2.689, 7.663], [9.272, 0.902, 9.142], [9.718, 8.558, 3.667], [10.78, 5.937, 0.1], [9.607, 1.767, 3.3], [0.003, 8.96, 0.954], [5.566, 1.371, 1.594], [4.541, 8.258, 7.291], [0.242, 3.139, 5.134], [0.038, 8.071, 5.856], [1.033, 0.77, 8.937], [7.196, 9.249, 5.248], [5.51, 9.901, 0.472], [1.841, 7.713, 8.037], [4.59, 7.046, 0.933], [2.398, 1.581, 6.513], [1.799, 6.592, 1.812], [4.799, 2.992, 10.469]], "Y": [[8.663, 10.949, 0.644], [2.745, 9.455, 10.439], [9.065, 6.231, 6.173], [6.387, 11.057, 8.221], [1.628, 4.277, 8.879], [2.31, 6.038, 5.285], [10.488, 5.061, 3.244], [6.318, 5.586, 9.311], [8.035, 2.808, 6.101], [8.259, 3.3, 0.388], [5.685, 5.854, 5.942]]}}, "structure_relaxed_by_dft": {"cubic_cell_side_angstrom": 11.157, "positions_angstrom": {"Ca": [[4.291, 8.334, 3.572], [9.814, 8.817, 8.913], [5.166, 0.57, 4.813]], "K": [[3.684, 3.861, 2.792], [9.917, 11.016, 5.991], [7.585, 7.053, 1.614], [1.388, 10.968, 3.302], [0.797, 2.425, 0.636]], "O": [[5.018, 10.164, 10.143], [1.156, 4.193, 4.326], [1.101, 5.103, 1.926], [7.043, 1.418, 0.985], [10.282, 9.556, 10.928], [2.961, 6.616, 0.628], [1.434, 8.391, 6.539], [4.932, 9.783, 7.146], [5.189, 1.994, 9.154], [9.406, 3.131, 2.456], [5.607, 4.179, 7.633], [10.016, 8.938, 2.088], [0.97, 8.188, 9.224], [9.345, 1.632, 10.547], [7.481, 4.754, 5.543], [0.5, 4.89, 10.492], [5.404, 1.943, 3.105], [9.938, 8.265, 6.725], [3.399, 2.612, 7.295], [1.488, 9.415, 1.146], [2.187, 7.2, 3.161], [9.878, 0.549, 2.249], [5.549, 6.708, 10.896], [5.002, 10.976, 1.59], [7.14, 7.585, 5.485], [8.45, 9.434, 4.131], [11.027, 8.981, 4.451], [3.989, 7.63, 5.767], [7.002, 9.435, 0.758], [8.563, 1.683, 7.868], [0.858, 2.285, 9.198], [8.119, 6.474, 8.165], [9.332, 6.949, 3.668], [9.962, 3.863, 5.323], [2.946, 1.01, 5.135], [5.859, 9.653, 4.339], [2.022, 6.093, 7.585], [3.281, 8.294, 8.363], [10.343, 5.134, 7.857], [3.523, 3.897, 9.927], [5.443, 7.062, 7.795], [4.006, 4.862, 5.064], [6.104, 3.856, 10.803], [1.82, 0.429, 7.485], [10.626, 0.139, 8.626], [4.369, 8.671, 0.99], [5.875, 1.696, 6.7], [0.069, 6.49, 5.309], [11.047, 1.832, 4.161], [8.441, 1.496, 4.41], [4.433, 2.131, 0.63], [9.585, 5.307, 1.1], [5.031, 6.566, 2.393], [8.231, 10.745, 9.435], [0.367, 7.199, 0.865], [1.053, 2.619, 6.42], [7.466, 10.184, 6.459], [9.831, 6.702, 10.074], [8.394, 4.516, 9.754], [1.767, 11.152, 10.084]], "Si": [[9.27, 5.597, 8.933], [4.993, 2.693, 7.654], [9.21, 0.887, 9.097], [9.66, 8.53, 3.611], [10.686, 5.893, 0.077], [9.583, 1.728, 3.295], [0.007, 8.903, 0.915], [5.537, 1.375, 1.634], [4.502, 8.251, 7.217], [0.248, 3.138, 5.117], [0.052, 8.036, 5.786], [1.014, 0.732, 8.89], [7.164, 9.193, 5.198], [5.481, 9.838, 0.505], [1.822, 7.651, 7.983], [4.553, 6.991, 0.933], [2.371, 1.595, 6.486], [1.78, 6.532, 1.757], [4.754, 3.011, 10.451]], "Y": [[8.636, 10.865, 0.671], [2.75, 9.359, 10.38], [9.01, 6.186, 6.079], [6.327, 10.99, 8.196], [1.589, 4.223, 8.775], [2.308, 5.997, 5.236], [10.436, 5.035, 3.203], [6.292, 5.588, 9.253], [7.958, 2.771, 6.051], [8.225, 3.287, 0.392], [5.654, 5.821, 5.888]]}}, "run_times": ["melt and quench on the learned potential PET-MAD-S 1.6, 6 runs (98 to 101 atoms): 3,603 to 6,232 s each on 4 vCPUs (AMD EPYC, Intel Xeon).", "r²SCAN+rVV10 relaxation in VASP, 6 runs (98 to 101 atoms): 433 to 693 s each on 16 vCPUs (AMD EPYC, Intel Xeon).", "r²SCAN response to a field in VASP, 4 runs (99 to 101 atoms): 733 to 1,878 s each on 16 vCPUs (AMD EPYC, Intel Xeon).", "r²SCAN+rVV10 force constants in VASP, 4 runs (99 to 101 atoms): 559 to 700 s each on 16 vCPUs (AMD EPYC, Intel Xeon).", "r²SCAN+rVV10 elastic constants in VASP, 6 runs (98 to 101 atoms): 699 to 1,719 s each on 16 vCPUs (AMD EPYC, Intel Xeon).", "HSE06 levels in VASP, 4 runs (99 to 101 atoms): 200 to 294 s each on 16 vCPUs (AMD EPYC, Intel Xeon).", "r²SCAN optical spectrum in VASP, 4 runs (99 to 101 atoms): 597 to 815 s each on 16 vCPUs (AMD EPYC)."]}